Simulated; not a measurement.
{"formula": "FeCr2O4", "space_group": "I4_1/amd", "property": "a calculation that gave no result", "of": "the bulk modulus, at the volume where the RPA's energy is least", "method": {"name": "the RPA on the bulk modulus, starting from the crystal as relaxed in r²SCAN+U (U = 2.5 eV on Fe and 1 eV on Cr)", "program": "Our DFT code; VASP 6.6.1", "in_general": "Exact exchange plus correlation in the random-phase approximation (RPA), on r²SCAN's orbitals, at five volumes, without vibrations. The ground state's own method gives the curve's shape. Against measurements listed by Goldzak et al. (2022) and Levämäki et al. (2014), it missed on average by 2% for seven simple insulators, 4% for ten nonmagnetic transition metals and 7% for five soft metals. r²SCAN missed by 3, 8 and 6%. VASP gives the exchange and correlation energies, or our DFT code for a soft metal, and in a check the other repeats them. Our own scripts choose the cells, combine and extrapolate the runs, and fit the curve."}, "notes": ["Its times may leave out other runs that it had begun."], "structure": {"origin_choice": 2, "cell": {"a": 5.895, "c": 8.522}, "sites": [["Fe", "4a", 0, 0.75, 0.125], ["Cr", "8d", 0, 0, 0.5], ["O", "16h", 0, 0.0228, 0.2658]], "relaxed_in": "r²SCAN+U (U = 2.5 eV on Fe and 1 eV on Cr)", "starting_structure": "a measured one from the Crystallography Open Database"}, "notes_on_the_results": {"notes": ["The calculation failed at 5 of its 5 volumes, as at 10.58 Å³ per atom. Started afresh, as the RPA's runs are, r²SCAN didn't reach the state that it was relaxed in. It gave up to 3.5 μB on an atom, and no gap."]}, "run_times": {"this_calculation": ["Our DFT code, r²SCAN+U relaxation in a fixed cell, 7 runs (14 atoms, 245 k-points, spin-polarised): from 13 s (1 step) to 86 s (4 steps) on 16 vCPUs, summing to 4.0 min."]}}